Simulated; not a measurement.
{"formula": "Pb3TeO6", "space_group": "R-3", "property": "band gap", "method": {"name": "HSE06, without phonons or spin–orbit coupling, but for the values that name the coupling", "program": "dft", "known_error": "In our tests on 56 compounds of Tl, Pb or Bi, HSE06 without spin–orbit coupling missed the measured gap by 0.5 eV on average, and was usually too wide."}, "notes": ["HSE06's band edges were sought on its k-mesh, at points where the ground state's bands lie at or near their edges, and where its own levels pointed to a narrower gap. So a place that symmetry doesn't fix is usually taken from those bands, and is only rough.", "The change that spin–orbit coupling makes to the gap is from HSE06 made self-consistent with it.", "In our tests on 16 gaps under 4 eV, HSE06 with the coupling was 0.2 eV narrower than measured on average, and it can be 1 eV narrower in an ionic crystal.", "Coordinates of k are in the reciprocal axes of the conventional cell."], "structure": {"cell": {"a": 10.413, "c": 10.856}, "sites": [["Pb", "18f", 0.0363, 0.2602, 0.2057], ["Te", "3a", 0, 0, 0], ["Te", "3b", 0, 0, 0.5], ["O", "18f", 0.0098, 0.156, 0.896], ["O", "18f", 0.0553, 0.1766, 0.4005]], "relaxed_in": "r²SCAN", "starting_structure": "a calculated one from the Alexandria database"}, "values": {"band_gap_eV": 3.17, "gap_type": "indirect", "valence_top_at": "near k = (0.08, 0.5, 0.43)", "conduction_bottom_at": "near k = (0, 0, 0.94)", "least_direct_gap_eV": 3.35, "least_direct_gap_at": "near k = (0, 0.08, 0.67)", "band_gap_with_spin_orbit_eV": 3.01, "least_direct_gap_with_spin_orbit_eV": 3.18}, "ground_state": {"method": "r²SCAN", "program": "dft", "energy_above_hull_meV_per_atom": 48, "band_gap_eV": 2.48, "band_gap_with_spin_orbit_eV": 2.33, "magnetic_order": "none"}, "run_times": {"this_property": ["HSE06 single point with band energies, 2 runs (20 atoms): 32 s (3×3×3 k-mesh, bands at 4 k-points) and 75 s (54 k-points, bands at 6 k-points) on 16 vCPUs (Intel Xeon).", "HSE06+SOC single point with band energies (20 atoms, 3×3×3 k-mesh, bands at 4 k-points): 4.7 min on 32 vCPUs (Intel Xeon).", "Together these used 3.0 vCPU-hours."]}}